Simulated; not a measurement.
{"formula": "Rb2NaVS4", "space_group": "Fddd", "property": "refractive index and optical absorption", "method": {"name": "r²SCAN+rVV10 by independent particles, moved to HSE06's gap, without excitons, local fields, phonons or spin–orbit coupling", "program": "dft", "known_error": "In our tests on 54 crystals with direct gaps over 1.2 eV, it missed the refractive index measured below the gap by 3% on average, while Abbe numbers were about a quarter too high, and absorption near the edge was often only half the measured."}, "notes": ["The onsets share the error of HSE06's gap. We have no test on such crystals, and in our tests on other compounds of early transition metals HSE06 was usually wider than the measured gap, mostly an edge of absorption, by 0.4 to 1.0 eV.", "The remaining notes are on the crystal's structure and ground state.", "The gap in r²SCAN+rVV10 is typically 20 to 30% too narrow, by our tests."], "values": {"refractive_index_at_long_wavelengths": 2.05, "electronic_permittivity": 4.21, "refractive_index_at_589_nm": 2.22, "refractive_index_at_589_nm_by_polarisation": {"along a": 2.22, "along b": 2.23, "along c": 2.2}, "birefringence_at_long_wavelengths": 0.021, "birefringence_at_589_nm": 0.025, "abbe_number": null, "onset_of_direct_absorption_at_1_per_μm_eV": 2.86, "onset_above_band_gap_eV": 0.14, "onset_of_direct_absorption_at_10_per_μm_eV": 3.06, "direct_absorption_at_589_nm_per_μm": 0, "efficiency_of_an_ideal_solar_cell_0.5_μm_thick_by_direct_absorption_percent": 6.3}, "structure": {"origin_choice": 2, "cell": {"a": 6.469, "b": 13.114, "c": 22.461}, "sites": [["Rb", "16g", 0.125, 0.125, 0.4437], ["Na", "8a", 0.125, 0.125, 0.125], ["V", "8b", 0.125, 0.125, 0.625], ["S", "32h", 0.063, 0.2782, 0.9305]], "relaxed_in": "r²SCAN+rVV10", "starting_structure": "a calculated one, made by putting other elements into a structure from the Materials Project or the Crystallography Open Database and relaxing it with the learned potential PET-OMat"}, "ground_state": {"method": "r²SCAN+rVV10", "program": "dft", "energy_above_hull_meV_per_atom": 45, "magnetic_order": "none"}, "notes_on_the_results": {"notes": ["Every transition is moved up by 0.81 eV, which makes the least direct gap 2.72 eV, as in HSE06. That is also its band gap.", "The transition across r²SCAN+rVV10's least direct gap, at Γ, is forbidden or nearly so: its Kane energy 2|p|²/m is under 0.01 eV. The first transition at that point whose mean Kane energy is 1 eV or more lies 1.52 eV higher.", "Some polarisation reaches 1 per μm at 2.85 eV, and at 3.04 eV all of them do, a spread of 0.20 eV. By axis, it is first reached at 2.85 eV along a, 3.04 eV along b and 2.85 eV along c.", "Up to 10 eV, the mean ε₂, smoothed by 0.1 eV, has 5 peaks, of which the lowest in energy and the most prominent are 5.1 at 3.4 eV, 4.7 at 4.2 eV, 4.4 at 5.6 eV and 3.2 at 8.6 eV.", "The mean index rises by 0.1873 from 656 to 486 nm, for an Abbe number of 6.5, which doesn't count, since the crystal absorbs at or near those wavelengths.", "Sunlight (AM1.5G) offers 3.8 mA/cm² above the band gap of 2.72 eV, of which a film 500 nm thick on a mirror, with no reflection at its front, absorbs 2.8. With only the radiative loss of a perfect absorber with that gap, a film's efficiency would be 6.3%."]}, "run_times": {"this_property": ["HSE06 single point (16 atoms, 24 k-points): 17 s on 16 vCPUs (Intel Xeon).", "r²SCAN+rVV10 single point with independent-particle optics (16 atoms, 48 k-points, 24-point k-mesh for the optics, 158 bands, k·p interpolation between the k-points): 3.4 min on 4 vCPUs (Intel Xeon).", "r²SCAN+rVV10 single point with independent-particle optics (16 atoms, 48 k-points, 1 k-point for the optics, 41 empty bands): 1.9 min on 4 vCPUs (Intel Xeon).", "Together these used 26 vCPU-minutes."]}}